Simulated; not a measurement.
{"formula": "Ba2Pd4Zn3In", "space_group": "P-4m2", "property": "relaxed structure and formation energy", "method": {"name": "r²SCAN", "program": "dft", "known_error": "On alloys and other crystals with few anions or none in our tests, it missed measured formation enthalpies by 0.05 eV per atom and volumes by 1.5% on average. Its competing phases and elements may have used any of our builds. Put on one zero, their energies agreed within 0.13 meV per atom in nine of ten, but about one magnetic run in fifty ended in another state."}, "notes": ["A learned potential took the relaxation's first steps, and DFT finished it. No distortion of lower symmetry was looked for, except any that an order of spins or orbitals brings, so the crystal may be unstable against one.", "The hull is built from a list of measured and predicted phases of these elements, in the same method. Most of those were relaxed by a learned potential and then loosely by DFT, which in a few left the potential's cell as it was.", "In our tests the cohesive energies of 22 transition metals missed by 0.4 eV per atom on average, and a compound carries its elements' errors in proportion.", "The states at the Fermi level are averaged over about 0.1 eV.", "A label such as Pd1 counts that element's sites, in the structure's order.", "Our list of phases has no other structure of this formula, so none was compared."], "structure": {"cell": {"a": 4.518, "c": 10.702}, "sites": [["Ba", "2g", 0, 0.5, 0.236], ["Pd", "1a", 0, 0, 0], ["Pd", "1b", 0.5, 0.5, 0], ["Pd", "2g", 0, 0.5, 0.6361], ["Zn", "1c", 0.5, 0.5, 0.5], ["Zn", "2g", 0, 0.5, 0.8827], ["In", "1d", 0, 0, 0.5]], "relaxed_in": "r²SCAN", "before_relaxation": {"source": "a calculated one from the Alexandria database", "space_group": "P-4m2", "cell": {"a": 4.588, "c": 10.718}, "sites": [["Ba", "2g", 0, 0.5, 0.2362], ["Pd", "1a", 0, 0, 0], ["Pd", "1b", 0.5, 0.5, 0], ["Pd", "2g", 0, 0.5, 0.6359], ["Zn", "1c", 0.5, 0.5, 0.5], ["Zn", "2g", 0, 0.5, 0.8834], ["In", "1d", 0, 0, 0.5]]}}, "values": {"formation_energy_eV_per_atom": -0.567, "energy_above_hull_meV_per_atom": 71, "cohesive_energy_eV_per_atom": 3.3, "band_gap_eV": 0.0, "states_at_fermi_level_per_eV_per_atom": 0.46, "unenhanced_sommerfeld_coefficient_mJ_per_K2_per_mol_of_atoms": 1.09, "density_g_per_cm3": 7.69, "volume_Å3_per_atom": 21.85, "magnetic_order": "none", "dimensions_of_bonding": 3, "is_polar": false, "nearest_neighbours_Å": {"Pd–Zn": 2.58, "Pd–In": 2.69, "Ba–Pd": 3.39}, "neighbours": {"Ba": "8 Pd (4 at 3.39 and 4 at 3.48 Å), 6 Zn (4 at 3.44 and 2 at 3.62 Å) and 2 In at 3.62 Å", "Pd1 and Pd2": "4 Zn at 2.58 Å, 4 Pd at 3.19 Å and 4 Ba at 3.39 Å", "Pd3": "3 Zn (1 at 2.64 and 2 at 2.69 Å), 2 In at 2.69 Å and 4 Ba at 3.48 Å", "Zn1": "4 Pd at 2.69 Å, 4 In at 3.19 Å and 4 Ba at 3.62 Å [distorted cuboctahedron]", "Zn2": "5 Pd (4 at 2.58 and 1 at 2.64 Å) and 4 Ba at 3.44 Å", "In": "4 Pd at 2.69 Å, 4 Zn at 3.19 Å and 4 Ba at 3.62 Å [distorted cuboctahedron]"}, "lowest_mixture_of_other_formulas": [{"formula": "BaPd3Zn2", "space_group": "P6/mmm", "share_of_atoms": 0.7, "formation_energy_eV_per_atom": -0.656, "structure_is_from": "Alexandria"}, {"formula": "BaIn2", "space_group": "Imma", "share_of_atoms": 0.15, "formation_energy_eV_per_atom": -0.655, "structure_is_from": "the Materials Project"}, {"formula": "BaPd2Zn3", "space_group": "Cmcm", "share_of_atoms": 0.1, "formation_energy_eV_per_atom": -0.529, "structure_is_from": "OQMD"}, {"formula": "BaPdZn", "space_group": "P6_3/mmc", "share_of_atoms": 0.05, "formation_energy_eV_per_atom": -0.546, "structure_is_from": "OQMD"}], "energy_above_that_mixture_meV_per_atom": 71}, "notes_on_the_results": {"notes": ["The formation energy is relative to bcc Ba, fcc Pd (ferromagnetic in r²SCAN, unlike the real metal; the moments lower that metal by about 10 meV per Pd atom), hcp Zn and tetragonal In.", "No lower state came from starting with parallel or opposed spins."]}, "run_times": {"relaxation_and_ground_state": ["The learned potential PET-MAD, first guess at the structure, which DFT may not use (10 atoms): 10 s on 4 vCPUs (AMD EPYC).", "r²SCAN single point, 8 runs: from 14 s (10 atoms, 75 k-points, spin-polarised) to 60 s (20 atoms, 72 k-points, spin-polarised, light settings) on 4 vCPUs (AMD EPYC), summing to 3.7 min.", "r²SCAN single point, 2 runs (20 atoms, 72 k-points, spin-polarised, light settings): 23 to 28 s each on 16 vCPUs (AMD EPYC).", "r²SCAN relaxation (10 atoms, 192 k-points, 4 steps): 11 s on 16 vCPUs (AMD EPYC).", "r²SCAN single point with band energies (10 atoms, 196 k-points, bands at 121 k-points): 18 s on 16 vCPUs (AMD EPYC).", "Together these used 37 vCPU-minutes."]}}